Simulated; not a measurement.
{"material": "amorphous In₀.₆Ga₀.₄O₁.₅ on GaN", "family": "amorphous insulators on GaN and silicon carbide", "design": {"channel": "GaN", "host": "In", "guest": "Ga", "share": 0.4, "nitrogen": 0}, "what": "one periodic stack of amorphous In₀.₆Ga₀.₄O₁.₅ and GaN(0001), with two interfaces", "formula": "Ga140In30H18N120O84", "method": "Quenched from the melt with the learned potential PET-MAD, and partly relaxed in r²SCAN with the channel's inner planes held. The barriers use this stack's line-up, HSE06 edges for the channel, and dielectric-dependent PBE0 edges for the vibrating glass. The channel is two mirrored halves, whose backs are capped with hydrogen and face each other across a gap.", "check_against_measurements": {"summary": "Barriers for holes were compared with 18 photoemission values from three groups, mostly of simple oxides on GaN. A change of insulator within one group's values was 0.63 eV off, against 1.03 eV for predicting no change, but among the metal oxides alone it was hardly better than predicting no change. Barriers for electrons failed the same check (1.6 eV off, no better than no change), and oxynitrides, the interface's own dipole and the other properties are unchecked.", "properties": {"barrier for holes": {"bar": "missed, with an error in a change of 0.63 eV, where 0.5 was allowed and predicting no change gives 1.03", "least_change_taken_as_resolved": "0.65 eV"}}, "failed": {"barrier for electrons": "an error in a change of 1.63 eV, against a bar of 0.50 and 1.60 for predicting no change"}}, "known_limit": "Against 12 measured cases on GaN and SiC, ten of this method's conduction edges were within about 0.8 eV, as often high as low. MgO's was about 3 eV too low, and that of an oxide of Al and Ti 1.5 eV too high. So a change in the barrier for electrons between insulators was no better than predicting none.", "caveats": ["By our own rule, a cell is partly crystallised if its cations' strongest Bragg peak is over half a perfect crystal's. Glassy ones have 0.15 to 0.4 of it, and some lie between.", "The hybrid's gaps of these glasses can miss those of real films by about 2 eV either way. Silica's is 9.9 eV against a measured 8.9 (Afanas'ev and Stesmans, 2000), and MgO's barriers on GaN are 2.3 eV for holes and 0.1 for electrons, against a measured 1.2 and 2.8 (Supardan and colleagues, 2019)."], "quench_ps": 13.8, "partly_crystallised": false, "strongest_bragg_peak_of_the_cations": 0.224, "barriers_ev": {"electrons": -1.38, "holes": 1.396}, "r2scan_gap_at_one_k_point_ev": 1.51, "largest_force_left_ev_angstrom": 0.099, "structure_from_learned_potential": {"lattice_angstrom": [[9.567, 5.524, 0.0], [-9.567, 5.524, 0.0], [0.0, 0.0, 47.011]], "sites_fractional": [["Ga", 0.0047, 0.5012, 0.5978], ["Ga", 0.1699, 0.8336, 0.5968], ["Ga", 0.0018, 0.9985, 0.5961], ["Ga", 0.1676, 0.3303, 0.5961], ["Ga", 0.3341, 0.6642, 0.5968], ["Ga", 0.3345, 0.1645, 0.5967], ["Ga", 0.5013, 0.497, 0.5976], ["Ga", 0.6646, 0.8306, 0.5983], ["Ga", 0.5005, 0.9951, 0.598], ["Ga", 0.67, 0.3322, 0.5977], ["Ga", 0.8368, 0.665, 0.5969], ["Ga", 0.8354, 0.1647, 0.5966], ["N", 0.1697, 0.6667, 0.583], ["N", 0.3369, 0.9982, 0.5832], ["N", 0.167, 0.1647, 0.5823], ["N", 0.3344, 0.4977, 0.5835], ["N", 0.4998, 0.8297, 0.5832], ["N", 0.5029, 0.3319, 0.5836], ["N", 0.6689, 0.6653, 0.584], ["N", 0.8321, 0.9957, 0.5834], ["N", 0.6672, 0.1632, 0.5838], ["N", 0.8366, 0.4991, 0.5834], ["N", 0.0021, 0.8323, 0.5832], ["N", 0.0012, 0.3331, 0.5833], ["Ga", 0.167, 0.6666, 0.5418], ["Ga", 0.3341, 0.9996, 0.542], ["Ga", 0.1668, 0.1664, 0.5414], ["Ga", 0.3337, 0.4999, 0.5419], ["Ga", 0.5001, 0.8331, 0.542], ["Ga", 0.5006, 0.3333, 0.5421], ["Ga", 0.667, 0.6667, 0.5423], ["Ga", 0.8327, 0.999, 0.542], ["Ga", 0.6664, 0.166, 0.5422], ["Ga", 0.8338, 0.4997, 0.5421], ["Ga", 0.0003, 0.8331, 0.5418], ["Ga", 0.0, 0.3336, 0.5419], ["N", 0.0, 0.5, 0.528], ["N", 0.1667, 0.8333, 0.528], ["N", 0.0, 0.0, 0.528], ["N", 0.1667, 0.3333, 0.528], ["N", 0.3333, 0.6667, 0.528], ["N", 0.3333, 0.1667, 0.528], ["N", 0.5, 0.5, 0.528], ["N", 0.6667, 0.8333, 0.528], ["N", 0.5, 0.0, 0.528], ["N", 0.6667, 0.3333, 0.528], ["N", 0.8333, 0.6667, 0.528], ["N", 0.8333, 0.1667, 0.528], ["Ga", 0.0, 0.5, 0.4863], ["Ga", 0.1667, 0.8333, 0.4863], ["Ga", 0.0, 0.0, 0.4863], ["Ga", 0.1667, 0.3333, 0.4863], ["Ga", 0.3333, 0.6667, 0.4863], ["Ga", 0.3333, 0.1667, 0.4863], ["Ga", 0.5, 0.5, 0.4863], ["Ga", 0.6667, 0.8333, 0.4863], ["Ga", 0.5, 0.0, 0.4863], ["Ga", 0.6667, 0.3333, 0.4863], ["Ga", 0.8333, 0.6667, 0.4863], ["Ga", 0.8333, 0.1667, 0.4863], ["N", 0.1667, 0.6667, 0.4727], ["N", 0.3333, 1.0, 0.4727], ["N", 0.1667, 0.1667, 0.4727], ["N", 0.3333, 0.5, 0.4727], ["N", 0.5, 0.8333, 0.4727], ["N", 0.5, 0.3333, 0.4727], ["N", 0.6667, 0.6667, 0.4727], ["N", 0.8333, 1.0, 0.4727], ["N", 0.6667, 0.1667, 0.4727], ["N", 0.8333, 0.5, 0.4727], ["N", 0.0, 0.8333, 0.4727], ["N", 1.0, 0.3333, 0.4727], ["Ga", 0.1667, 0.6667, 0.4311], ["Ga", 0.3333, 1.0, 0.4311], ["Ga", 0.1667, 0.1667, 0.4311], ["Ga", 0.3333, 0.5, 0.4311], ["Ga", 0.5, 0.8333, 0.4311], ["Ga", 0.5, 0.3333, 0.4311], ["Ga", 0.6667, 0.6667, 0.4311], ["Ga", 0.8333, 1.0, 0.4311], ["Ga", 0.6667, 0.1667, 0.4311], ["Ga", 0.8333, 0.5, 0.4311], ["Ga", 0.0, 0.8333, 0.4311], ["Ga", 1.0, 0.3333, 0.4311], ["N", 0.0, 0.5, 0.4175], ["N", 0.1667, 0.8333, 0.4175], ["N", 0.0, 0.0, 0.4175], ["N", 0.1667, 0.3333, 0.4175], ["N", 0.3333, 0.6667, 0.4175], ["N", 0.3333, 0.1667, 0.4175], ["N", 0.5, 0.5, 0.4175], ["N", 0.6667, 0.8333, 0.4175], ["N", 0.5, 0.0, 0.4175], ["N", 0.6667, 0.3333, 0.4175], ["N", 0.8333, 0.6667, 0.4175], ["N", 0.8333, 0.1667, 0.4175], ["Ga", 0.0, 0.5, 0.3758], ["Ga", 0.1667, 0.8333, 0.3758], ["Ga", 0.0, 0.0, 0.3758], ["Ga", 0.1667, 0.3333, 0.3758], ["Ga", 0.3333, 0.6667, 0.3758], ["Ga", 0.3333, 0.1667, 0.3758], ["Ga", 0.5, 0.5, 0.3758], ["Ga", 0.6667, 0.8333, 0.3758], ["Ga", 0.5, 0.0, 0.3758], ["Ga", 0.6667, 0.3333, 0.3758], ["Ga", 0.8333, 0.6667, 0.3758], ["Ga", 0.8333, 0.1667, 0.3758], ["N", 0.1667, 0.6667, 0.3622], ["N", 0.3333, 1.0, 0.3622], ["N", 0.1667, 0.1667, 0.3622], ["N", 0.3333, 0.5, 0.3622], ["N", 0.5, 0.8333, 0.3622], ["N", 0.5, 0.3333, 0.3622], ["N", 0.6667, 0.6667, 0.3622], ["N", 0.8333, 1.0, 0.3622], ["N", 0.6667, 0.1667, 0.3622], ["N", 0.8333, 0.5, 0.3622], ["N", 0.0, 0.8333, 0.3622], ["N", 1.0, 0.3333, 0.3622], ["H", 0.3333, 1.0, 0.3405], ["H", 0.1667, 0.1667, 0.3405], ["H", 0.3333, 0.5, 0.3405], ["H", 0.5, 0.8333, 0.3405], ["H", 0.6667, 0.6667, 0.3405], ["H", 0.6667, 0.1667, 0.3405], ["H", 0.8333, 0.5, 0.3405], ["H", 0.0, 0.8333, 0.3405], ["H", 1.0, 0.3333, 0.3405], ["Ga", 0.9995, 0.496, 0.9997], ["Ga", 0.1649, 0.8291, 0.9994], ["Ga", 0.0008, 0.001, 0.9996], ["Ga", 0.1653, 0.3335, 0.0003], ["Ga", 0.3353, 0.662, 0.9982], ["Ga", 0.3299, 0.1632, 0.9982], ["Ga", 0.4929, 0.4928, 0.0014], ["Ga", 0.6665, 0.8304, 0.9997], ["Ga", 0.4975, 0.9976, 0.0005], ["Ga", 0.6619, 0.3313, 0.9991], ["Ga", 0.8334, 0.6645, 0.9989], ["Ga", 0.8345, 0.1673, 0.0004], ["N", 0.1684, 0.6639, 0.0128], ["N", 0.3298, 0.9966, 0.0132], ["N", 0.1659, 0.166, 0.0131], ["N", 0.3298, 0.4986, 0.0149], ["N", 0.4999, 0.8309, 0.013], ["N", 0.496, 0.3264, 0.0142], ["N", 0.6653, 0.6618, 0.0127], ["N", 0.8327, 0.9983, 0.0134], ["N", 0.6648, 0.1653, 0.0133], ["N", 0.8317, 0.4981, 0.0126], ["N", 0.9988, 0.8322, 0.0131], ["N", 0.9993, 0.3327, 0.0146], ["Ga", 0.1675, 0.6663, 0.0545], ["Ga", 0.3327, 0.9999, 0.0547], ["Ga", 0.1671, 0.1669, 0.0547], ["Ga", 0.3325, 0.5002, 0.0555], ["Ga", 0.4997, 0.8326, 0.0547], ["Ga", 0.4994, 0.3317, 0.0551], ["Ga", 0.6668, 0.666, 0.0547], ["Ga", 0.8335, 0.0, 0.0549], ["Ga", 0.6666, 0.1668, 0.0548], ["Ga", 0.8331, 0.4996, 0.0546], ["Ga", 0.0001, 0.8333, 0.0547], ["Ga", 0.0002, 0.3336, 0.0554], ["N", 0.0, 0.5, 0.0689], ["N", 0.1667, 0.8333, 0.0689], ["N", 0.0, 0.0, 0.0689], ["N", 0.1667, 0.3333, 0.0689], ["N", 0.3333, 0.6667, 0.0689], ["N", 0.3333, 0.1667, 0.0689], ["N", 0.5, 0.5, 0.0689], ["N", 0.6667, 0.8333, 0.0689], ["N", 0.5, 0.0, 0.0689], ["N", 0.6667, 0.3333, 0.0689], ["N", 0.8333, 0.6667, 0.0689], ["N", 0.8333, 0.1667, 0.0689], ["Ga", 0.0, 0.5, 0.1105], ["Ga", 0.1667, 0.8333, 0.1105], ["Ga", 0.0, 0.0, 0.1105], ["Ga", 0.1667, 0.3333, 0.1105], ["Ga", 0.3333, 0.6667, 0.1105], ["Ga", 0.3333, 0.1667, 0.1105], ["Ga", 0.5, 0.5, 0.1105], ["Ga", 0.6667, 0.8333, 0.1105], ["Ga", 0.5, 0.0, 0.1105], ["Ga", 0.6667, 0.3333, 0.1105], ["Ga", 0.8333, 0.6667, 0.1105], ["Ga", 0.8333, 0.1667, 0.1105], ["N", 0.1667, 0.6667, 0.1241], ["N", 0.3333, 1.0, 0.1241], ["N", 0.1667, 0.1667, 0.1241], ["N", 0.3333, 0.5, 0.1241], ["N", 0.5, 0.8333, 0.1241], ["N", 0.5, 0.3333, 0.1241], ["N", 0.6667, 0.6667, 0.1241], ["N", 0.8333, 1.0, 0.1241], ["N", 0.6667, 0.1667, 0.1241], ["N", 0.8333, 0.5, 0.1241], ["N", 0.0, 0.8333, 0.1241], ["N", 1.0, 0.3333, 0.1241], ["Ga", 0.1667, 0.6667, 0.1657], ["Ga", 0.3333, 1.0, 0.1657], ["Ga", 0.1667, 0.1667, 0.1657], ["Ga", 0.3333, 0.5, 0.1657], ["Ga", 0.5, 0.8333, 0.1657], ["Ga", 0.5, 0.3333, 0.1657], ["Ga", 0.6667, 0.6667, 0.1657], ["Ga", 0.8333, 1.0, 0.1657], ["Ga", 0.6667, 0.1667, 0.1657], ["Ga", 0.8333, 0.5, 0.1657], ["Ga", 0.0, 0.8333, 0.1657], ["Ga", 1.0, 0.3333, 0.1657], ["N", 0.0, 0.5, 0.1794], ["N", 0.1667, 0.8333, 0.1794], ["N", 0.0, 0.0, 0.1794], ["N", 0.1667, 0.3333, 0.1794], ["N", 0.3333, 0.6667, 0.1794], ["N", 0.3333, 0.1667, 0.1794], ["N", 0.5, 0.5, 0.1794], ["N", 0.6667, 0.8333, 0.1794], ["N", 0.5, 0.0, 0.1794], ["N", 0.6667, 0.3333, 0.1794], ["N", 0.8333, 0.6667, 0.1794], ["N", 0.8333, 0.1667, 0.1794], ["Ga", 0.0, 0.5, 0.221], ["Ga", 0.1667, 0.8333, 0.221], ["Ga", 0.0, 0.0, 0.221], ["Ga", 0.1667, 0.3333, 0.221], ["Ga", 0.3333, 0.6667, 0.221], ["Ga", 0.3333, 0.1667, 0.221], ["Ga", 0.5, 0.5, 0.221], ["Ga", 0.6667, 0.8333, 0.221], ["Ga", 0.5, 0.0, 0.221], ["Ga", 0.6667, 0.3333, 0.221], ["Ga", 0.8333, 0.6667, 0.221], ["Ga", 0.8333, 0.1667, 0.221], ["N", 0.1667, 0.6667, 0.2346], ["N", 0.3333, 1.0, 0.2346], ["N", 0.1667, 0.1667, 0.2346], ["N", 0.3333, 0.5, 0.2346], ["N", 0.5, 0.8333, 0.2346], ["N", 0.5, 0.3333, 0.2346], ["N", 0.6667, 0.6667, 0.2346], ["N", 0.8333, 1.0, 0.2346], ["N", 0.6667, 0.1667, 0.2346], ["N", 0.8333, 0.5, 0.2346], ["N", 0.0, 0.8333, 0.2346], ["N", 1.0, 0.3333, 0.2346], ["H", 0.3333, 1.0, 0.2563], ["H", 0.1667, 0.1667, 0.2563], ["H", 0.3333, 0.5, 0.2563], ["H", 0.5, 0.8333, 0.2563], ["H", 0.6667, 0.6667, 0.2563], ["H", 0.6667, 0.1667, 0.2563], ["H", 0.8333, 0.5, 0.2563], ["H", 0.0, 0.8333, 0.2563], ["H", 1.0, 0.3333, 0.2563], ["In", 0.3226, 0.4723, 0.6606], ["O", 0.1502, 0.9912, 0.9107], ["In", 0.2041, 0.6477, 0.8907], ["O", 0.9622, 0.3013, 0.8067], ["In", 0.513, 0.8345, 0.937], ["In", 0.6676, 0.659, 0.6597], ["O", 0.5004, 0.161, 0.6848], ["O", 0.4873, 0.6414, 0.6851], ["O", 0.8796, 0.4864, 0.8355], ["O", 0.0946, 0.6531, 0.8055], ["O", 0.1791, 0.9903, 0.689], ["O", 0.1894, 0.4829, 0.9156], ["O", 0.353, 0.3054, 0.6886], ["In", 0.1905, 0.2375, 0.7181], ["O", 0.2844, 0.4102, 0.7449], ["O", 0.328, 0.6891, 0.7456], ["In", 0.1683, 0.3322, 0.8838], ["O", 0.8422, 0.8122, 0.6856], ["O", 0.3482, 0.8266, 0.9119], ["Ga", 0.246, 0.7116, 0.7793], ["O", 0.2768, 0.2855, 0.9173], ["Ga", 0.0024, 0.3399, 0.9404], ["O", 0.3431, 0.4398, 0.8572], ["Ga", 0.2583, 0.3973, 0.7839], ["O", 0.3388, 0.7943, 0.6829], ["In", 0.0751, 0.9613, 0.87], ["O", 0.8792, 0.1002, 0.7437], ["O", 0.8427, 0.6653, 0.6368], ["In", 0.6711, 0.1759, 0.9394], ["O", 0.8611, 0.3159, 0.9127], ["O", 0.9987, 0.4994, 0.96], ["O", 0.3032, 0.1341, 0.9589], ["In", 0.7139, 0.3027, 0.8211], ["O", 0.1501, 0.3378, 0.9613], ["O", 0.8458, 0.1979, 0.9622], ["O", 0.0075, 0.1827, 0.9121], ["O", 0.5027, 0.0131, 0.8496], ["O", 0.781, 0.4021, 0.7778], ["O", 0.6802, 0.8281, 0.9602], ["O", 0.8246, 0.3146, 0.6852], ["O", 0.0464, 0.6645, 0.6858], ["O", 0.2458, 0.5448, 0.801], ["O", 0.3618, 0.8849, 0.7969], ["In", 0.7541, 0.7718, 0.8222], ["Ga", 0.5121, 0.4671, 0.8765], ["O", 0.9932, 0.9986, 0.9596], ["O", 0.5855, 0.5289, 0.7379], ["Ga", 0.3316, 0.1372, 0.67], ["O", 0.0738, 0.4503, 0.8632], ["O", 0.4961, 0.4969, 0.6367], ["Ga", 0.0031, 0.6549, 0.9434], ["O", 0.4359, 0.4368, 0.9655], ["In", 0.1355, 0.8928, 0.7302], ["In", 0.8648, 0.4557, 0.8807], ["In", 0.1488, 0.6051, 0.7189], ["O", 0.8349, 0.8432, 0.906], ["Ga", 0.4954, 0.8174, 0.6593], ["In", 0.3092, 0.971, 0.9334], ["O", 0.9027, 0.7895, 0.8533], ["In", 0.8538, 0.4953, 0.6618], ["O", 0.6566, 0.8042, 0.7363], ["Ga", 0.9856, 0.1542, 0.8237], ["O", 0.2989, 0.722, 0.8506], ["O", 0.9962, 0.3938, 0.7355], ["O", 0.5024, 0.2344, 0.806], ["O", 0.5042, 0.2575, 0.7485], ["Ga", 0.1807, 0.6868, 0.6558], ["In", 0.8406, 0.2527, 0.7646], ["In", 0.4553, 0.618, 0.7302], ["In", 0.9237, 0.6235, 0.7824], ["O", 0.0272, 0.5265, 0.6367], ["O", 0.7135, 0.2474, 0.8652], ["Ga", 0.525, 0.1613, 0.8738], ["O", 0.934, 0.8052, 0.751], ["O", 0.163, 0.825, 0.636], ["In", 0.7685, 0.7023, 0.7227], ["Ga", 0.005, 0.1577, 0.6505], ["O", 0.3275, 0.6611, 0.6372], ["Ga", 0.3277, 0.4765, 0.9398], ["O", 0.4645, 0.2854, 0.8629], ["O", 0.7112, 0.5228, 0.689], ["O", 0.6279, 0.0816, 0.7404], ["O", 0.8994, 0.9744, 0.8061], ["O", 0.1042, 0.1577, 0.854], ["In", 0.6771, 0.155, 0.6584], ["Ga", 0.3231, 0.8892, 0.8354], ["In", 0.4555, 0.9781, 0.7079], ["O", 0.6354, 0.8073, 0.6374], ["In", 0.0162, 0.8498, 0.6608], ["O", 0.6135, 0.6439, 0.8568], ["O", 0.8138, 0.0657, 0.8476], ["Ga", 0.7713, 0.6957, 0.8824], ["O", 0.0184, 0.1826, 0.6898], ["O", 0.9964, 0.9997, 0.6357], ["O", 0.3719, 0.6519, 0.9596], ["O", 0.4929, 0.5191, 0.9132], ["O", 0.8584, 0.6857, 0.9585], ["O", 0.4933, 0.9934, 0.9609], ["In", 0.5525, 0.3508, 0.7097], ["Ga", 0.983, 0.3265, 0.699], ["In", 0.4837, 0.0815, 0.7732], ["O", 0.3069, 0.1457, 0.6339], ["O", 0.336, 0.9562, 0.7417], ["O", 0.243, 0.9984, 0.843], ["O", 0.1571, 0.2174, 0.7992], ["O", 0.5161, 0.9803, 0.6371], ["O", 0.6298, 0.9725, 0.6884], ["Ga", 0.1331, 0.1249, 0.9339], ["O", 0.4272, 0.4441, 0.8022], ["Ga", 0.7089, 0.9816, 0.7256], ["O", 0.6743, 0.1179, 0.7984], ["In", 0.48, 0.3297, 0.9346], ["In", 0.969, 0.0041, 0.7663], ["Ga", 0.6406, 0.9942, 0.8288], ["In", 0.8227, 0.1272, 0.8892], ["In", 0.5773, 0.4237, 0.778], ["O", 0.6523, 0.0096, 0.9133], ["O", 0.7102, 0.5106, 0.8891], ["O", 0.1663, 0.4732, 0.6886], ["O", 0.1593, 0.3173, 0.6356], ["In", 0.4137, 0.6231, 0.8331], ["O", 0.8495, 0.1585, 0.636], ["O", 0.6399, 0.3254, 0.9599], ["In", 0.3225, 0.2324, 0.8286], ["O", 0.1565, 0.8088, 0.96], ["O", 0.1522, 0.0807, 0.7452], ["O", 0.4927, 0.1589, 0.9126], ["Ga", 0.0503, 0.4851, 0.8249], ["O", 0.016, 0.6396, 0.9044], ["O", 0.7434, 0.624, 0.7935], ["O", 0.695, 0.3309, 0.6361], ["O", 0.5855, 0.8129, 0.8184], ["Ga", 0.8385, 0.8379, 0.9441], ["O", 0.0971, 0.6997, 0.7518]]}, "structure_after_r2scan": {"lattice_angstrom": [[9.567, 5.524, 0.0], [-9.567, 5.524, 0.0], [0.0, 0.0, 47.011]], "sites_fractional": [["Ga", 0.0027, 0.5015, 0.5974], ["Ga", 0.1682, 0.8343, 0.5965], ["Ga", 0.0003, 0.0005, 0.5962], ["Ga", 0.1661, 0.3313, 0.5963], ["Ga", 0.3326, 0.6657, 0.5967], ["Ga", 0.3325, 0.1654, 0.5968], ["Ga", 0.4986, 0.4973, 0.5977], ["Ga", 0.6625, 0.8322, 0.598], ["Ga", 0.4982, 0.9961, 0.5977], ["Ga", 0.6678, 0.3331, 0.5972], ["Ga", 0.835, 0.6659, 0.5964], ["Ga", 0.8331, 0.1656, 0.5968], ["N", 0.1681, 0.6673, 0.583], ["N", 0.3348, 0.9995, 0.5833], ["N", 0.1658, 0.166, 0.5825], ["N", 0.3327, 0.499, 0.5837], ["N", 0.4978, 0.8309, 0.5831], ["N", 0.5009, 0.333, 0.5837], ["N", 0.6666, 0.6662, 0.5842], ["N", 0.8307, 0.9972, 0.5836], ["N", 0.6654, 0.164, 0.5839], ["N", 0.8351, 0.4998, 0.5833], ["N", 0.0008, 0.834, 0.5834], ["N", 0.9996, 0.3335, 0.5835], ["Ga", 0.1669, 0.6667, 0.5417], ["Ga", 0.334, 0.0001, 0.5419], ["Ga", 0.1667, 0.1667, 0.5414], ["Ga", 0.3333, 0.5, 0.5419], ["Ga", 0.4998, 0.8333, 0.5418], ["Ga", 0.5003, 0.3334, 0.542], ["Ga", 0.6666, 0.6668, 0.5422], ["Ga", 0.8327, 0.9994, 0.5419], ["Ga", 0.6663, 0.1662, 0.5421], ["Ga", 0.8337, 0.4999, 0.5418], ["Ga", 0.0002, 0.8336, 0.5417], ["Ga", 0.9999, 0.3336, 0.5419], ["N", 0.0, 0.5, 0.528], ["N", 0.1667, 0.8333, 0.528], ["N", 0.0, 0.0, 0.528], ["N", 0.1667, 0.3333, 0.528], ["N", 0.3333, 0.6667, 0.528], ["N", 0.3333, 0.1667, 0.528], ["N", 0.5, 0.5, 0.528], ["N", 0.6667, 0.8333, 0.528], ["N", 0.5, 0.0, 0.528], ["N", 0.6667, 0.3333, 0.528], ["N", 0.8333, 0.6667, 0.528], ["N", 0.8333, 0.1667, 0.528], ["Ga", 0.0, 0.5, 0.4863], ["Ga", 0.1667, 0.8333, 0.4863], ["Ga", 0.0, 0.0, 0.4863], ["Ga", 0.1667, 0.3333, 0.4863], ["Ga", 0.3333, 0.6667, 0.4863], ["Ga", 0.3333, 0.1667, 0.4863], ["Ga", 0.5, 0.5, 0.4863], ["Ga", 0.6667, 0.8333, 0.4863], ["Ga", 0.5, 0.0, 0.4863], ["Ga", 0.6667, 0.3333, 0.4863], ["Ga", 0.8333, 0.6667, 0.4863], ["Ga", 0.8333, 0.1667, 0.4863], ["N", 0.1667, 0.6667, 0.4727], ["N", 0.3333, 1.0, 0.4727], ["N", 0.1667, 0.1667, 0.4727], ["N", 0.3333, 0.5, 0.4727], ["N", 0.5, 0.8333, 0.4727], ["N", 0.5, 0.3333, 0.4727], ["N", 0.6667, 0.6667, 0.4727], ["N", 0.8333, 1.0, 0.4727], ["N", 0.6667, 0.1667, 0.4727], ["N", 0.8333, 0.5, 0.4727], ["N", 0.0, 0.8333, 0.4727], ["N", 1.0, 0.3333, 0.4727], ["Ga", 0.1667, 0.6667, 0.4311], ["Ga", 0.3333, 1.0, 0.4311], ["Ga", 0.1667, 0.1667, 0.4311], ["Ga", 0.3333, 0.5, 0.4311], ["Ga", 0.5, 0.8333, 0.4311], ["Ga", 0.5, 0.3333, 0.4311], ["Ga", 0.6667, 0.6667, 0.4311], ["Ga", 0.8333, 1.0, 0.4311], ["Ga", 0.6667, 0.1667, 0.4311], ["Ga", 0.8333, 0.5, 0.4311], ["Ga", 0.0, 0.8333, 0.4311], ["Ga", 1.0, 0.3333, 0.4311], ["N", 0.0, 0.5, 0.4175], ["N", 0.1667, 0.8333, 0.4175], ["N", 0.0, 0.0, 0.4175], ["N", 0.1667, 0.3333, 0.4175], ["N", 0.3333, 0.6667, 0.4175], ["N", 0.3333, 0.1667, 0.4175], ["N", 0.5, 0.5, 0.4175], ["N", 0.6667, 0.8333, 0.4175], ["N", 0.5, 0.0, 0.4175], ["N", 0.6667, 0.3333, 0.4175], ["N", 0.8333, 0.6667, 0.4175], ["N", 0.8333, 0.1667, 0.4175], ["Ga", 0.0, 0.5, 0.3758], ["Ga", 0.1667, 0.8333, 0.3758], ["Ga", 0.0, 0.0, 0.3758], ["Ga", 0.1667, 0.3333, 0.3758], ["Ga", 0.3333, 0.6667, 0.3758], ["Ga", 0.3333, 0.1667, 0.3758], ["Ga", 0.5, 0.5, 0.3758], ["Ga", 0.6667, 0.8333, 0.3758], ["Ga", 0.5, 0.0, 0.3758], ["Ga", 0.6667, 0.3333, 0.3758], ["Ga", 0.8333, 0.6667, 0.3758], ["Ga", 0.8333, 0.1667, 0.3758], ["N", 0.1667, 0.6667, 0.3622], ["N", 0.3333, 1.0, 0.3622], ["N", 0.1667, 0.1667, 0.3622], ["N", 0.3333, 0.5, 0.3622], ["N", 0.5, 0.8333, 0.3622], ["N", 0.5, 0.3333, 0.3622], ["N", 0.6667, 0.6667, 0.3622], ["N", 0.8333, 1.0, 0.3622], ["N", 0.6667, 0.1667, 0.3622], ["N", 0.8333, 0.5, 0.3622], ["N", 0.0, 0.8333, 0.3622], ["N", 1.0, 0.3333, 0.3622], ["H", 0.3333, 1.0, 0.3405], ["H", 0.1667, 0.1667, 0.3405], ["H", 0.3333, 0.5, 0.3405], ["H", 0.5, 0.8333, 0.3405], ["H", 0.6667, 0.6667, 0.3405], ["H", 0.6667, 0.1667, 0.3405], ["H", 0.8333, 0.5, 0.3405], ["H", 0.0, 0.8333, 0.3405], ["H", 1.0, 0.3333, 0.3405], ["Ga", 0.0013, 0.4993, 0.9998], ["Ga", 0.1667, 0.8321, 0.9998], ["Ga", 0.0028, 0.0042, 0.0001], ["Ga", 0.167, 0.3361, 0.0004], ["Ga", 0.3375, 0.6654, 0.9984], ["Ga", 0.3317, 0.1663, 0.9989], ["Ga", 0.4951, 0.4959, 0.0016], ["Ga", 0.6686, 0.8336, 0.9997], ["Ga", 0.4998, 0.0008, 0.0006], ["Ga", 0.6641, 0.3348, 0.9993], ["Ga", 0.8353, 0.6682, 0.999], ["Ga", 0.8366, 0.1705, 0.0004], ["N", 0.1702, 0.6666, 0.0128], ["N", 0.332, 0.9995, 0.0132], ["N", 0.1678, 0.1691, 0.0134], ["N", 0.3316, 0.5011, 0.0147], ["N", 0.502, 0.8339, 0.013], ["N", 0.498, 0.3297, 0.0142], ["N", 0.6673, 0.6651, 0.0127], ["N", 0.8345, 0.0014, 0.0134], ["N", 0.6671, 0.1685, 0.0133], ["N", 0.8339, 0.5016, 0.0126], ["N", 0.0007, 0.8351, 0.0133], ["N", 0.0014, 0.3358, 0.0145], ["Ga", 0.1677, 0.6665, 0.0546], ["Ga", 0.333, 0.0001, 0.0549], ["Ga", 0.1672, 0.1673, 0.055], ["Ga", 0.3326, 0.5004, 0.0555], ["Ga", 0.5, 0.833, 0.0548], ["Ga", 0.4996, 0.3322, 0.0553], ["Ga", 0.6671, 0.6665, 0.0548], ["Ga", 0.8336, 0.0004, 0.055], ["Ga", 0.6668, 0.1672, 0.0549], ["Ga", 0.8333, 0.5002, 0.0547], ["Ga", 0.0002, 0.8336, 0.0549], ["Ga", 0.0005, 0.334, 0.0554], ["N", 0.0, 0.5, 0.0689], ["N", 0.1667, 0.8333, 0.0689], ["N", 0.0, 0.0, 0.0689], ["N", 0.1667, 0.3333, 0.0689], ["N", 0.3333, 0.6667, 0.0689], ["N", 0.3333, 0.1667, 0.0689], ["N", 0.5, 0.5, 0.0689], ["N", 0.6667, 0.8333, 0.0689], ["N", 0.5, 0.0, 0.0689], ["N", 0.6667, 0.3333, 0.0689], ["N", 0.8333, 0.6667, 0.0689], ["N", 0.8333, 0.1667, 0.0689], ["Ga", 0.0, 0.5, 0.1105], ["Ga", 0.1667, 0.8333, 0.1105], ["Ga", 0.0, 0.0, 0.1105], ["Ga", 0.1667, 0.3333, 0.1105], ["Ga", 0.3333, 0.6667, 0.1105], ["Ga", 0.3333, 0.1667, 0.1105], ["Ga", 0.5, 0.5, 0.1105], ["Ga", 0.6667, 0.8333, 0.1105], ["Ga", 0.5, 0.0, 0.1105], ["Ga", 0.6667, 0.3333, 0.1105], ["Ga", 0.8333, 0.6667, 0.1105], ["Ga", 0.8333, 0.1667, 0.1105], ["N", 0.1667, 0.6667, 0.1241], ["N", 0.3333, 1.0, 0.1241], ["N", 0.1667, 0.1667, 0.1241], ["N", 0.3333, 0.5, 0.1241], ["N", 0.5, 0.8333, 0.1241], ["N", 0.5, 0.3333, 0.1241], ["N", 0.6667, 0.6667, 0.1241], ["N", 0.8333, 1.0, 0.1241], ["N", 0.6667, 0.1667, 0.1241], ["N", 0.8333, 0.5, 0.1241], ["N", 0.0, 0.8333, 0.1241], ["N", 1.0, 0.3333, 0.1241], ["Ga", 0.1667, 0.6667, 0.1657], ["Ga", 0.3333, 1.0, 0.1657], ["Ga", 0.1667, 0.1667, 0.1657], ["Ga", 0.3333, 0.5, 0.1657], ["Ga", 0.5, 0.8333, 0.1657], ["Ga", 0.5, 0.3333, 0.1657], ["Ga", 0.6667, 0.6667, 0.1657], ["Ga", 0.8333, 1.0, 0.1657], ["Ga", 0.6667, 0.1667, 0.1657], ["Ga", 0.8333, 0.5, 0.1657], ["Ga", 0.0, 0.8333, 0.1657], ["Ga", 1.0, 0.3333, 0.1657], ["N", 0.0, 0.5, 0.1794], ["N", 0.1667, 0.8333, 0.1794], ["N", 0.0, 0.0, 0.1794], ["N", 0.1667, 0.3333, 0.1794], ["N", 0.3333, 0.6667, 0.1794], ["N", 0.3333, 0.1667, 0.1794], ["N", 0.5, 0.5, 0.1794], ["N", 0.6667, 0.8333, 0.1794], ["N", 0.5, 0.0, 0.1794], ["N", 0.6667, 0.3333, 0.1794], ["N", 0.8333, 0.6667, 0.1794], ["N", 0.8333, 0.1667, 0.1794], ["Ga", 0.0, 0.5, 0.221], ["Ga", 0.1667, 0.8333, 0.221], ["Ga", 0.0, 0.0, 0.221], ["Ga", 0.1667, 0.3333, 0.221], ["Ga", 0.3333, 0.6667, 0.221], ["Ga", 0.3333, 0.1667, 0.221], ["Ga", 0.5, 0.5, 0.221], ["Ga", 0.6667, 0.8333, 0.221], ["Ga", 0.5, 0.0, 0.221], ["Ga", 0.6667, 0.3333, 0.221], ["Ga", 0.8333, 0.6667, 0.221], ["Ga", 0.8333, 0.1667, 0.221], ["N", 0.1667, 0.6667, 0.2346], ["N", 0.3333, 1.0, 0.2346], ["N", 0.1667, 0.1667, 0.2346], ["N", 0.3333, 0.5, 0.2346], ["N", 0.5, 0.8333, 0.2346], ["N", 0.5, 0.3333, 0.2346], ["N", 0.6667, 0.6667, 0.2346], ["N", 0.8333, 1.0, 0.2346], ["N", 0.6667, 0.1667, 0.2346], ["N", 0.8333, 0.5, 0.2346], ["N", 0.0, 0.8333, 0.2346], ["N", 1.0, 0.3333, 0.2346], ["H", 0.3333, 1.0, 0.2563], ["H", 0.1667, 0.1667, 0.2563], ["H", 0.3333, 0.5, 0.2563], ["H", 0.5, 0.8333, 0.2563], ["H", 0.6667, 0.6667, 0.2563], ["H", 0.6667, 0.1667, 0.2563], ["H", 0.8333, 0.5, 0.2563], ["H", 0.0, 0.8333, 0.2563], ["H", 1.0, 0.3333, 0.2563], ["In", 0.3195, 0.4783, 0.6611], ["O", 0.1575, 0.0035, 0.912], ["In", 0.2092, 0.6564, 0.8907], ["O", 0.9753, 0.318, 0.8058], ["In", 0.5181, 0.8403, 0.9367], ["In", 0.6644, 0.6652, 0.6583], ["O", 0.4912, 0.168, 0.6855], ["O", 0.4878, 0.6517, 0.6859], ["O", 0.887, 0.4993, 0.8355], ["O", 0.1006, 0.6792, 0.8071], ["O", 0.1747, 0.9934, 0.6893], ["O", 0.1936, 0.4905, 0.9157], ["O", 0.3408, 0.3096, 0.6904], ["In", 0.1786, 0.2479, 0.7206], ["O", 0.2823, 0.4258, 0.7454], ["O", 0.3359, 0.7129, 0.7455], ["In", 0.1751, 0.3438, 0.8834], ["O", 0.8401, 0.8187, 0.6841], ["O", 0.3517, 0.8333, 0.9124], ["Ga", 0.2476, 0.731, 0.7794], ["O", 0.2844, 0.2961, 0.917], ["Ga", 0.0065, 0.3456, 0.9403], ["O", 0.3492, 0.4501, 0.8559], ["Ga", 0.2684, 0.4233, 0.7846], ["O", 0.3277, 0.7946, 0.6839], ["In", 0.0743, 0.9702, 0.8724], ["O", 0.863, 0.1228, 0.7425], ["O", 0.8392, 0.6678, 0.6365], ["In", 0.6757, 0.1816, 0.9392], ["O", 0.8648, 0.3217, 0.9123], ["O", 0.0024, 0.5046, 0.96], ["O", 0.3081, 0.1432, 0.9593], ["In", 0.7108, 0.3241, 0.8213], ["O", 0.1538, 0.3389, 0.961], ["O", 0.8497, 0.204, 0.9621], ["O", 0.0148, 0.1926, 0.9121], ["O", 0.5054, 0.027, 0.8496], ["O", 0.7858, 0.4234, 0.7779], ["O", 0.6854, 0.8354, 0.96], ["O", 0.817, 0.3191, 0.6856], ["O", 0.0369, 0.6675, 0.6852], ["O", 0.2405, 0.5627, 0.8012], ["O", 0.3648, 0.9043, 0.7969], ["In", 0.7602, 0.7958, 0.823], ["Ga", 0.5159, 0.4815, 0.8767], ["O", 0.9983, 0.0079, 0.9601], ["O", 0.5827, 0.5434, 0.7376], ["Ga", 0.3229, 0.1459, 0.6706], ["O", 0.0808, 0.4644, 0.863], ["O", 0.4912, 0.5011, 0.6369], ["Ga", 0.0071, 0.6613, 0.9437], ["O", 0.4433, 0.4468, 0.9651], ["In", 0.1234, 0.9077, 0.7315], ["In", 0.8703, 0.4653, 0.8806], ["In", 0.1531, 0.6234, 0.7184], ["O", 0.8463, 0.8563, 0.9059], ["Ga", 0.4903, 0.8231, 0.6592], ["In", 0.3137, 0.9782, 0.9342], ["O", 0.906, 0.8054, 0.8532], ["In", 0.8475, 0.4979, 0.6612], ["O", 0.6813, 0.8328, 0.737], ["Ga", 0.9979, 0.1683, 0.8217], ["O", 0.3074, 0.7353, 0.8509], ["O", 0.0007, 0.4129, 0.7348], ["O", 0.5012, 0.2621, 0.8069], ["O", 0.506, 0.2791, 0.7503], ["Ga", 0.1733, 0.6843, 0.6555], ["In", 0.8562, 0.2823, 0.7663], ["In", 0.4591, 0.6358, 0.7312], ["In", 0.9284, 0.6424, 0.7835], ["O", 0.0212, 0.5263, 0.6364], ["O", 0.7158, 0.2618, 0.8645], ["Ga", 0.5295, 0.1722, 0.8745], ["O", 0.9192, 0.7948, 0.7498], ["O", 0.161, 0.826, 0.6358], ["In", 0.7642, 0.6996, 0.7194], ["Ga", 0.0006, 0.1632, 0.6507], ["O", 0.3255, 0.666, 0.6375], ["Ga", 0.3341, 0.4864, 0.9398], ["O", 0.4667, 0.2957, 0.8648], ["O", 0.7025, 0.5241, 0.6884], ["O", 0.597, 0.073, 0.7396], ["O", 0.9067, 0.9916, 0.8034], ["O", 0.1032, 0.1635, 0.8547], ["In", 0.6688, 0.159, 0.6584], ["Ga", 0.3255, 0.8995, 0.8357], ["In", 0.4333, 0.9794, 0.7081], ["O", 0.6311, 0.813, 0.6371], ["In", 0.0155, 0.8525, 0.6603], ["O", 0.6175, 0.6612, 0.8574], ["O", 0.8217, 0.083, 0.8464], ["Ga", 0.775, 0.7079, 0.8821], ["O", 0.0145, 0.1947, 0.69], ["O", 0.9964, 0.0061, 0.6361], ["O", 0.3752, 0.6586, 0.9596], ["O", 0.4972, 0.5344, 0.9131], ["O", 0.863, 0.6935, 0.9584], ["O", 0.498, 0.9986, 0.9608], ["In", 0.5427, 0.3562, 0.7101], ["Ga", 0.9808, 0.3406, 0.6983], ["In", 0.4819, 0.1003, 0.7731], ["O", 0.308, 0.1555, 0.6343], ["O", 0.3237, 0.9841, 0.7424], ["O", 0.2432, 0.0058, 0.8449], ["O", 0.185, 0.2519, 0.8027], ["O", 0.5087, 0.9827, 0.6371], ["O", 0.6161, 0.977, 0.6878], ["Ga", 0.1417, 0.1392, 0.9353], ["O", 0.4511, 0.5137, 0.7979], ["Ga", 0.6962, 0.9981, 0.7241], ["O", 0.6765, 0.1422, 0.7982], ["In", 0.484, 0.3364, 0.9349], ["In", 0.8995, 0.972, 0.7604], ["Ga", 0.6472, 0.0178, 0.8284], ["In", 0.8307, 0.1335, 0.889], ["In", 0.5811, 0.4508, 0.7786], ["O", 0.6578, 0.0158, 0.9126], ["O", 0.7153, 0.5233, 0.8884], ["O", 0.1629, 0.4875, 0.6876], ["O", 0.1565, 0.3221, 0.6361], ["In", 0.4224, 0.6393, 0.8317], ["O", 0.8435, 0.1615, 0.6365], ["O", 0.6432, 0.3304, 0.96], ["In", 0.3183, 0.2303, 0.832], ["O", 0.1598, 0.815, 0.9603], ["O", 0.1041, 0.0776, 0.7455], ["O", 0.4976, 0.1662, 0.9131], ["Ga", 0.0601, 0.504, 0.8247], ["O", 0.0204, 0.6482, 0.9045], ["O", 0.7504, 0.6433, 0.7959], ["O", 0.6889, 0.3338, 0.636], ["O", 0.5934, 0.8364, 0.8184], ["Ga", 0.8457, 0.8479, 0.9443], ["O", 0.1013, 0.7142, 0.7523]]}, "definitions": "The barrier for holes is the channel's valence edge less the insulator's, and that for electrons is the insulator's conduction edge less the channel's. By our own rule, the glass's valence edge passes over one filled level for every 20 anions, which in oxides usually puts it 0.2 to 0.7 eV under the highest, and with nitrogen can put it further. Its conduction edge passes over up to as many empty levels that are spread over fewer than ten atoms.", "run_times": ["r²SCAN and HSE06 on the channel's crystal (4 atoms): 11 s on 16 vCPUs (Intel Xeon).", "melt, quench and vibrations of the glass with PET-MAD, 6 runs (120 atoms): 2,836 to 3,031 s each on 4 vCPUs (AMD EPYC).", "r²SCAN relaxation of the glass in the DFT code, 6 runs (120 atoms): 208 to 765 s each on 16 vCPUs (Intel Xeon).", "levels of the glass in the DFT code, once with HSE06 and twice with dielectric-dependent PBE0, 6 runs (120 atoms): 506 to 1,258 s each on 16 vCPUs (Intel Xeon).", "melt and quench of the insulator on the channel with PET-MAD, 10 runs (302 atoms): 1,080 to 1,969 s each on 16 vCPUs (AMD EPYC).", "r²SCAN relaxation of the stack in the DFT code, 10 runs (392 atoms): 511 to 1,556 s each on 16 vCPUs (Intel Xeon)."]}